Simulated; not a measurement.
{"formula": "Na2SnGeCl6", "space_group": "R3", "property": "relaxed structure and formation energy", "method": {"name": "r²SCAN+rVV10", "program": "dft"}, "notes": ["The values with spin–orbit coupling rest on a further run, with no atom moved. All the others leave it out.", "The hull is built from a list of measured and predicted phases of these elements, in the same method. Most of those were relaxed by a learned potential and then loosely by DFT, which in a few left the potential's cell as it was.", "A label such as Na1 counts that element's sites, in the structure's order.", "The formation energy is relative to bcc Na, grey Sn, diamond Ge and Cl₂ molecules.", "Our list of phases has no other structure of this formula, so none was compared.", "The gap of a halide in r²SCAN+rVV10 is typically 25 to 35% too narrow, by our tests."], "values": {"formation_energy_eV_per_atom": -1.484, "energy_above_hull_meV_per_atom": 31, "cohesive_energy_eV_per_atom": 3.25, "band_gap_eV": 3.79, "gap_is_direct": false, "least_direct_gap_eV": 3.86, "density_g_per_cm3": 2.64, "volume_Å3_per_atom": 28.33, "magnetic_order": "none", "formation_energy_with_spin_orbit_eV_per_atom": -1.481, "band_gap_with_spin_orbit_eV": 3.72, "least_direct_gap_with_spin_orbit_eV": 3.72, "dimensions_of_bonding": 3, "is_polar": true, "nearest_neighbours_Å": {"Ge–Cl": 2.4, "Sn–Cl": 2.59, "Na–Cl": 2.7}, "neighbours": {"Na1": "6 Cl (3 at 2.73 and 3 at 2.81 Å) [NaCl₆ octahedron, angles 78 to 101°]", "Na2": "6 Cl (3 at 2.70 and 3 at 2.86 Å) [NaCl₆ octahedron, angles 73 to 107°]", "Sn": "6 Cl (3 at 2.59 and 3 at 3.28 Å) [SnCl₃ trigonal pyramid]", "Ge": "3 Cl at 2.40 Å [GeCl₃ trigonal pyramid]", "Cl1": "1 Sn at 2.59 Å and 2 Na at 2.70 and 2.81 Å", "Cl2": "1 Ge at 2.40 Å, 2 Na at 2.73 and 2.86 Å and 1 Sn at 3.28 Å"}, "shortest_distances_of_other_pairs_Å": {"Na–Ge": 3.48, "Na–Sn": 3.54}, "lowest_mixture_of_other_formulas": [{"formula": "NaSn2Cl5", "space_group": "Pnnm", "share_of_atoms": 0.4, "formation_energy_eV_per_atom": -1.456, "structure_is_from": "the Materials Project"}, {"formula": "NaCl", "space_group": "Fm-3m", "share_of_atoms": 0.3, "formation_energy_eV_per_atom": -2.147, "structure_is_from": "the Materials Project"}, {"formula": "GeCl4", "space_group": "P2_1/c", "share_of_atoms": 0.25, "formation_energy_eV_per_atom": -1.155, "structure_is_from": "the Materials Project"}, {"formula": "Ge", "share_of_atoms": 0.05}], "energy_above_that_mixture_meV_per_atom": 31}, "structure": {"cell": {"a": 7.209, "c": 18.879}, "sites": [["Na", "3a", 0, 0, 0], ["Na", "3a", 0, 0, 0.4902], ["Sn", "3a", 0, 0, 0.1873], ["Ge", "3a", 0, 0, 0.6745], ["Cl", "9b", 0.0216, 0.293, 0.1026], ["Cl", "9b", 0.0497, 0.7563, 0.6007]], "relaxed_in": "r²SCAN+rVV10", "before_relaxation": {"source": "a calculated one from the Alexandria database", "space_group": "R3", "cell": {"a": 7.319, "c": 19.958}, "sites": [["Na", "3a", 0, 0, 0], ["Na", "3a", 0, 0, 0.4916], ["Sn", "3a", 0, 0, 0.1806], ["Ge", "3a", 0, 0, 0.6707], ["Cl", "9b", 0.0236, 0.2946, 0.1013], ["Cl", "9b", 0.0399, 0.75, 0.6019]]}}, "notes_on_the_results": {"notes": ["DFT reaches this structure both by itself and after a learned potential has taken the relaxation's first steps. No distortion of lower symmetry was looked for, except any that an order of spins or orbitals brings, so the crystal may be unstable against one.", "Through its 6 Cl, Na1 shares a face with 1 Sn, and corners with 6 Na (Na–Cl–Na 136 to 145°), 3 Sn and 3 Ge. Through its 6 Cl, Na2 shares a face with 1 Ge, edges with 3 Sn, and corners with 6 Na (Na–Cl–Na 136 to 145°). Through its 6 Cl, Sn shares a face with 1 Na, edges with 3 Na, and corners with 3 Na and 3 Ge. Through its 3 Cl, Ge shares a face with 1 Na, and corners with 3 Na and 3 Sn.", "No moments survive from a start with parallel spins.", "The band gap is indirect, from Γ to a point near k = (0.32, −0.29, 0.5). The least direct gap lies at a point near k = (0, 0, 0.03). Here k is in the reciprocal axes of the conventional cell."], "on_the_method": {"known_error": "On compounds with a large volume per atom in our tests, it missed measured formation enthalpies by 0.06 eV per atom and volumes by 1.7% on average. Its competing phases and elements may have used any of our builds. Put on one zero, their energies agreed within 0.13 meV per atom in nine of ten, but about one magnetic run in fifty ended in another state."}}, "run_times": {"relaxation_and_ground_state": ["The learned potential PET-MAD, first guess at the structure, which DFT may not use (10 atoms): 9 s on 4 vCPUs (Intel Xeon).", "r²SCAN+rVV10 single point, 4 runs (10 atoms): from 4 s (3×3×3 k-mesh) to 12 s (5×5×5 k-mesh) on 4 vCPUs (AMD EPYC), summing to 40 s.", "r²SCAN+rVV10 relaxation (10 atoms, 50 k-points, 7 steps): 12 s on 16 vCPUs (AMD EPYC).", "r²SCAN+rVV10 relaxation (10 atoms, 25 k-points, 6 steps): 10 s on 4 vCPUs (AMD EPYC).", "r²SCAN+rVV10 single point with band energies, 3 runs (10 atoms, 50 k-points): from 13 s (bands at 18 k-points) to 15 s (bands at 22 k-points) on 4 vCPUs, summing to 42 s.", "r²SCAN+rVV10+SOC single point with band energies (10 atoms, 3×3×3 k-mesh, bands at 11 k-points): 8 s on 16 vCPUs (AMD EPYC).", "Together these used 12 vCPU-minutes."]}}